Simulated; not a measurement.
{"formula": "Ti3TaCo4", "space_group": "R-3m", "property": "magnetic moments under pressure", "method": {"name": "r²SCAN, from cells of slightly less and more volume with the shape and atoms relaxed, at 0 K", "program": "dft", "known_error": "In our tests of r²SCAN on three strongly magnetic metals, the net moment's fall with pressure was within 12% of the measured one in two of them, but three times too small in YFe₂, and in 29 crystals whose d ln m/d ln V was 1 or more, another meta-GGA found no magnetic order in half, and typically differed by a factor of two in the rest."}, "notes": ["The values leave out spin–orbit coupling.", "The remaining notes are on the crystal's structure and ground state.", "r²SCAN puts the magnetic metals Cr, Fe and Co too low in energy beside many of their compounds, so one that has been made can seem unstable, most of all where that element is among its competing phases.", "r²SCAN can give a metal moments that are too large, or that the real one lacks, and can choose the wrong order."], "structure": {"cell": {"a": 4.255, "c": 20.848}, "sites": [["Ti", "3a", 0, 0, 0], ["Ti", "6c", 0, 0, 0.251], ["Ta", "3b", 0, 0, 0.5], ["Co", "6c", 0, 0, 0.1244], ["Co", "6c", 0, 0, 0.3744]], "relaxed_in": "r²SCAN", "starting_structure": "a calculated one from the Alexandria database"}, "values": {"log_moment_slope_with_log_volume": 1.74, "hydrostatic_bulk_modulus_GPa": 176}, "ground_state": {"method": "r²SCAN", "program": "dft", "energy_above_hull_meV_per_atom": 13, "magnetic_order": "ferromagnetic"}, "notes_on_the_results": {"notes": ["With 2% less and more volume (steps of 0.02 in ln V), and the shape and atoms relaxed, in the same magnetic order, the pressure changes by +3.68 and −3.38 GPa, which is a bulk modulus of 176 GPa. Each 1% of volume changes a by 0.33% and c by 0.34%.", "The integral of the spin density's size, which is 0.88 μB per atom, changes by −3.44% when squeezed and by +3.50% when stretched, so d ln m/d ln V is 1.74. The net moment changes by −0.004 and +0.004 μB per formula unit."]}, "run_times": {"this_property": ["r²SCAN relaxation in a fixed cell, 5 runs (8 atoms, 864 k-points, spin-polarised): from 10 s (1 step) to 27 s (3 steps) on 16 vCPUs, summing to 99 s."]}}